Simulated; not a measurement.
{"formula": "Sr2Co2O5", "space_group": "C2", "property": "magnetic ground state among collinear orders", "method": {"name": "r²SCAN+U (U = 2.3 eV on Co)", "program": "dft", "known_error": "On oxides and halides with a U in our tests, it told rightly whether a magnet has a net moment or is an antiferromagnet in 158 of 184, missed measured ordered moments by 0.3 μB on average, and gave an order to 10 of 11 that really have none. Its competing phases and elements may have used any of our builds. Put on one zero, their energies agreed within 0.13 meV per atom in nine of ten, but about one magnetic run in fifty ended in another state."}, "notes": ["The moments are spins alone, and a site's is that within a sphere whose radius is about 0.4 of its atom's shortest bond.", "A label such as O2 counts that element's sites, in the structure's order.", "In our tests on oxides, the gap in r²SCAN with a U missed measured ones by 0.5 eV on average, and was about as often too wide as too narrow."], "caution": "Some of these results are doubtful; see the notes after them.", "values": {"magnetic_order": "antiferromagnetic", "kind_of_order_is_decided_in_this_method": true, "net_moment_μB_per_formula_unit": 0.0, "site_moments_μB": {"Co": [2.69, -2.69], "O2": [0.25, -0.25], "O3": [0.08, -0.08]}, "list_of_orders": [{"order": "the ground state's order (spins opposed in all of the Co–Co pairs at 3.71 Å, all at 3.73 Å and all at 4.27 Å)", "energy_meV_per_magnetic_atom": -170}, {"order": "spins opposed in all of the Co–Co pairs at 3.71 Å, all at 3.73 Å and none at 4.27 Å", "energy_meV_per_magnetic_atom": -163}, {"order": "spins opposed in none of the Co–Co pairs at 3.71 Å, all at 3.73 Å and all at 4.27 Å", "energy_meV_per_magnetic_atom": -116}, {"order": "spins opposed in none of the Co–Co pairs at 3.71 Å, all at 3.73 Å and none at 4.27 Å", "energy_meV_per_magnetic_atom": -103}, {"order": "parallel spins", "energy_meV_per_magnetic_atom": 0}]}, "structure": {"cell": {"a": 9.701, "b": 5.535, "c": 5.575, "beta": 123.34}, "sites": [["Sr", "2a", 0, 0, 0], ["Sr", "2b", 0, 0.4934, 0.5], ["Co", "4c", 0.2294, 0.5081, 0.2076], ["O", "2a", 0, 0.4942, 0], ["O", "4c", 0.1796, 0.1844, 0.4776], ["O", "4c", 0.2061, 0.7581, 0.9233]], "relaxed_in": "r²SCAN+U (U = 2.3 eV on Co)", "starting_structure": "a calculated one from the Alexandria database"}, "ground_state": {"method": "r²SCAN+U", "program": "dft", "energy_above_hull_meV_per_atom": 58}, "notes_on_the_results": {"notes": ["By their coarse meshes of k-points, the list's energies can be several meV off.", "Another structure of this formula, one from the Materials Project in space group Pnma, lies 57 meV per atom below the crystal.", "Spins are opposed in all of the Co–Co pairs at 3.72 Å and in all at 3.77 Å. The spins form alternating (110) layers, 2.1 to 2.5 Å apart. The pairs that O bridges at over 140° are Co–O–Co at 3.72 Å (175°) and 3.77 Å (156°), all opposed.", "This is the lowest state found from ten collinear starts. The list's distances and energies, per Co, are from rougher runs with fewer k-points, on the structure relaxed from parallel spins. With the two compared states relaxed and with the full k-points, this state lies 188 meV per Co below parallel spins. The list leaves out further states, from −79 up.", "The electrons with a U may settle in several states, and this is the lowest that a search found in this cell."]}}